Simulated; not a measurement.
{"formula": "Sr4Se3S", "space_group": "R-3m", "property": "electronic permittivity and Born charges", "method": {"name": "HSE06 perturbation theory, with the ions held, on the structure from r²SCAN+rVV10", "program": "dft", "known_error": "In our tests of HSE06 on 19 crystals without moments, the electronic permittivity was typically 2% from the measured one, and at worst 35% too low."}, "notes": ["Those differ slightly, which adds to the error of any difference between the runs, and can by itself fail a check.", "The indices and the reflectance, at normal incidence, hold well below the gap and above the vibrations, and the polarisability is by Clausius and Mossotti's relation. A single permittivity is a mean over directions, and the single index and the reflectance follow from the mean electronic permittivity. The principal indices are listed lowest first, and the birefringence is their spread.", "Tensors have x along a and y in the plane of a and b, and a Born tensor is that of the atom at its site's listed position, with a row for each direction of the field. An element's sites are numbered in the structure's order.", "The structure's stability wasn't tested in HSE06.", "The remaining notes are on the crystal's structure and ground state.", "The gap in r²SCAN+rVV10 is typically 20 to 30% too narrow, by our tests."], "caution": "Some of these results are doubtful; see the notes after them.", "values": {"electronic_permittivity": 4.54, "refractive_index": 2.13, "principal_refractive_indices": [2.129, 2.132, 2.132], "birefringence": 0.003, "reflectance_below_the_gap": 0.131, "electronic_polarisability_Å3_per_formula_unit": 30.6, "electronic_permittivity_tensor": [[4.55, 0, 0], [0, 4.55, 0], [0, 0, 4.53]], "born_charges_e": [{"site": "Sr1", "mean": 2.38, "tensor": [[2.37, 0, 0], [0, 2.37, 0], [0, 0, 2.41]]}, {"site": "Sr2", "mean": 2.32, "tensor": [[2.33, 0, 0], [0, 2.33, 0], [0, 0, 2.3]]}, {"site": "Se1", "mean": -2.32, "tensor": [[-2.33, 0, 0], [0, -2.33, 0], [0, 0, -2.3]]}, {"site": "Se2", "mean": -2.31, "tensor": [[-2.32, 0, 0], [0, -2.32, 0], [0, 0, -2.31]]}, {"site": "S", "mean": -2.46, "tensor": [[-2.43, 0, 0], [0, -2.43, 0], [0, 0, -2.51]]}]}, "structure": {"cell": {"a": 4.373, "c": 42.869}, "sites": [["Sr", "6c", 0, 0, 0.127], ["Sr", "6c", 0, 0, 0.3757], ["Se", "3a", 0, 0, 0], ["Se", "6c", 0, 0, 0.2486], ["S", "3b", 0, 0, 0.5]], "relaxed_in": "r²SCAN+rVV10", "starting_structure": "a calculated one from the Materials Project"}, "ground_state": {"method": "r²SCAN+rVV10", "program": "dft", "energy_above_hull_meV_per_atom": 4, "magnetic_order": "none"}, "notes_on_the_results": {"notes": ["The field's k-mesh was a little too coarse. So HSE06's response is corrected by two thirds of the change that r²SCAN shows from that mesh to a converged one, since HSE06's electronic permittivity changed by about that share in our tests. Uncorrected, the mean electronic permittivity is 4.47."]}, "run_times": {"this_property": ["HSE06 single point (8 atoms, 16 k-points): 6 s on 16 vCPUs (AMD EPYC).", "HSE06 DFPT permittivity and Born charges with their ground state (8 atoms, 16 k-points): 5.2 min on 16 vCPUs (AMD EPYC).", "r²SCAN DFPT permittivity and Born charges with their ground state (8 atoms, 16 k-points): 85 s on 4 vCPUs (Intel Xeon).", "r²SCAN DFPT permittivity and Born charges with their ground state (8 atoms, 49 k-points, further k-points of its own for the field's response): 29 s on 4 vCPUs (Intel Xeon 6975P-C).", "Together these used 92 vCPU-minutes."]}}